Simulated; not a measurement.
{"formula": "C20H19ClN2O", "space_group": "P1", "property": "relaxed structure and formation energy", "method": {"name": "r²SCAN+rVV10", "program": "dft", "known_error": "On molecular and organic crystals with hydrogen in our tests, none with a Hubbard U, it put 14 formation energies 0.1 eV per atom below their measured enthalpies, and made volumes 5% too small, on average. Its competing phases and elements may have used any of our builds. Put on one zero, their energies agreed within 0.13 meV per atom in nine of ten, but about one magnetic run in fifty ended in another state."}, "notes": ["The hull is built from a list of measured and predicted phases of these elements, in the same method. Most of those were relaxed by a learned potential and then loosely by DFT, which in a few left the potential's cell as it was.", "The formation energy leaves out zero-point energy, which matters with so much hydrogen, and in our tests those of compounds rich in N–H bonds lay 0.06 to 0.19 eV per atom below their measured enthalpies.", "The cohesive energy is relative to free atoms, and not to free molecules.", "An organic compound can lie far above the hull and still keep, since its bonds change only over high barriers.", "The groups are judged by their atoms' distances, and leave out bonds to metals.", "A label such as C1 counts that element's sites, in the structure's order.", "The formation energy is relative to graphite, H₂ molecules, O₂ molecules, N₂ molecules and Cl₂ molecules.", "Our list of phases has no other structure of this formula, so none was compared.", "In a crystal of molecules, the gap in r²SCAN+rVV10 was typically 35 to 45% narrower than by G₀W₀ in our tests."], "values": {"formation_energy_eV_per_atom": -0.125, "energy_above_hull_meV_per_atom": 158, "cohesive_energy_eV_per_atom": 5.06, "band_gap_eV": 3.34, "gap_is_direct": true, "least_direct_gap_eV": 3.34, "density_g_per_cm3": 1.4, "volume_Å3_per_atom": 9.35, "magnetic_order": "none", "covalent_groups_of_non_metals_per_formula_unit": {"C20H17N2": 1, "H2O": 1}, "dimensions_of_bonding": 0, "is_polar": true, "nearest_neighbours_Å": {"H–O": 0.99, "H–N": 1.07, "C–H": 1.08, "C–N": 1.34, "C–C": 1.39, "H–Cl": 2.09}, "neighbours": {"C1, C2, C3, C4, C5, C6, C7, C8, C9, C11, C13, C14, C17 and C18": "1 H at 1.08 to 1.09 Å and 2 C at 1.39 to 1.40 Å (C–C–C 116 to 122°)", "C10 and C12": "1 N at 1.38 to 1.39 Å and 2 C at 1.39 to 1.40 Å", "C15": "2 N at 1.34 and 1.35 Å and 1 C at 1.45 Å", "C16 and C20": "3 C at 1.39 to 1.51 Å", "C19": "2 H at 1.09 and 1.10 Å (107° apart), 1 N at 1.46 Å and 1 C at 1.51 Å (N–C–C 113°)", "H1, H2, H4, H5, H6, H7, H8, H9, H12, H13, H14, H15, H16, H17, H18 and H19": "1 C at 1.08 to 1.10 Å", "H3 and H10": "1 O at 0.99 Å, facing 1 Cl at 2.09 to 2.11 Å (O–H···Cl 170 to 172°)", "H11": "1 N at 1.07 Å, facing 1 O at 1.57 Å (N–H···O 173°)", "O": "2 H at 0.99 Å (108° apart)", "N1": "1 H at 1.07 Å and 2 C at 1.34 and 1.38 Å (C–N–C 109°)", "N2": "3 C (1 at 1.35, 1 at 1.39 and 1 at 1.46 Å)", "Cl": "2 H at 2.09 and 2.11 Å (124° apart)"}, "lowest_mixture_of_other_formulas": [{"formula": "C", "share_of_atoms": 0.407}, {"formula": "CH4", "space_group": "I-43m", "share_of_atoms": 0.291, "formation_energy_eV_per_atom": -0.258, "structure_is_from": "the Materials Project"}, {"formula": "NH3·H2O", "space_group": "Pbca", "share_of_atoms": 0.163, "formation_energy_eV_per_atom": -0.675}, {"formula": "NH4Cl", "space_group": "P-43m", "share_of_atoms": 0.14, "formation_energy_eV_per_atom": -0.706, "structure_is_from": "the Materials Project"}], "energy_above_that_mixture_meV_per_atom": 158}, "measured": ["Measured at an unlisted temperature: a = 5.441 Å, b = 8.892 Å, c = 9.554 Å, α = 74.54°, β = 82.35° and γ = 76.22° (Wang et al., CrystEngComm, 2011; COD 7206750). The relaxed volume is 6.8% smaller. In the measured cell, the relaxed fractional coordinates put every atom but H within 0.16 Å of its measured place, and every H within 0.36 Å. A measured place of H is often rough, above all where it was found with X-rays, which hardly see H and put it too near the atom that it is bonded to.", "Measured: volume 10.03 Å³/atom (296 K, diffraction)."], "structure": {"cell": {"a": 5.301, "b": 8.63, "c": 9.415, "alpha": 74.1, "beta": 82.15, "gamma": 76.86}, "sites": [["C", "1a", 0, 0, 0], ["C", "1a", 0.0326, 0.3691, 0.1957], ["C", "1a", 0.0658, 0.5653, 0.33], ["C", "1a", 0.0927, 0.9578, 0.8657], ["C", "1a", 0.1386, 0.9383, 0.1252], ["C", "1a", 0.2366, 0.259, 0.2689], ["C", "1a", 0.2727, 0.455, 0.4003], ["C", "1a", 0.3273, 0.8502, 0.8515], ["C", "1a", 0.3601, 0.3021, 0.3695], ["C", "1a", 0.3757, 0.8321, 0.1102], ["C", "1a", 0.4477, 0.3009, 0.8706], ["C", "1a", 0.4647, 0.7878, 0.9771], ["C", "1a", 0.5431, 0.4125, 0.9209], ["C", "1a", 0.5569, 0.2585, 0.7403], ["C", "1a", 0.7386, 0.6441, 0.1473], ["C", "1a", 0.7455, 0.4838, 0.8398], ["C", "1a", 0.762, 0.3283, 0.6599], ["C", "1a", 0.8539, 0.4413, 0.7089], ["C", "1a", 0.8544, 0.6072, 0.8868], ["C", "1a", 0.9489, 0.5249, 0.224], ["H", "1a", 0.062, 0.9663, 0.2303], ["H", "1a", 0.3011, 0.1386, 0.2474], ["H", "1a", 0.2788, 0.822, 0.5025], ["H", "1a", 0.2888, 0.246, 0.9336], ["H", "1a", 0.3669, 0.4894, 0.479], ["H", "1a", 0.3958, 0.8143, 0.7492], ["H", "1a", 0.5222, 0.2152, 0.4238], ["H", "1a", 0.4585, 0.4434, 0.0236], ["H", "1a", 0.4849, 0.1702, 0.702], ["H", "1a", 0.5784, 0.8206, 0.5065], ["H", "1a", 0.5269, 0.7429, 0.3258], ["H", "1a", 0.8502, 0.2934, 0.5593], ["H", "1a", 0.813, 0.0821, 0.0058], ["H", "1a", 0.8729, 0.7121, 0.7919], ["H", "1a", 0.9351, 0.3335, 0.1191], ["H", "1a", 1.0099, 0.4985, 0.6455], ["H", "1a", 0.9983, 0.684, 0.3556], ["H", "1a", 0.9769, 0.0067, 0.7712], ["H", "1a", 1.0485, 0.5548, 0.9247], ["O", "1a", 0.4559, 0.7584, 0.4892], ["N", "1a", 0.5535, 0.7429, 0.2113], ["N", "1a", 0.6924, 0.6716, 0.0038], ["Cl", "1a", 0.8813, 0.9332, 0.5193]], "relaxed_in": "r²SCAN+rVV10", "before_relaxation": {"source": "a measured one from the Crystallography Open Database", "space_group": "P1", "cell": {"a": 5.441, "b": 8.892, "c": 9.554, "alpha": 74.54, "beta": 82.35, "gamma": 76.22}, "sites": [["C", "1a", 0, 0, 0], ["C", "1a", 0.0015, 0.3764, 0.2073], ["C", "1a", 0.0424, 0.5735, 0.3292], ["C", "1a", 0.0905, 0.9559, 0.8697], ["C", "1a", 0.1312, 0.9396, 0.1247], ["C", "1a", 0.1976, 0.2691, 0.2827], ["C", "1a", 0.2403, 0.4649, 0.4019], ["C", "1a", 0.3156, 0.8496, 0.8568], ["C", "1a", 0.319, 0.3146, 0.3784], ["C", "1a", 0.3607, 0.8323, 0.1118], ["C", "1a", 0.4407, 0.3047, 0.8833], ["C", "1a", 0.4501, 0.787, 0.982], ["C", "1a", 0.5329, 0.4141, 0.9318], ["C", "1a", 0.5428, 0.2651, 0.7537], ["C", "1a", 0.7172, 0.6472, 0.1511], ["C", "1a", 0.7235, 0.4844, 0.8504], ["C", "1a", 0.7335, 0.3342, 0.6734], ["C", "1a", 0.8238, 0.4449, 0.7197], ["C", "1a", 0.8329, 0.6047, 0.8954], ["C", "1a", 0.9251, 0.531, 0.2285], ["H", "1a", 0.0698, 0.9687, 0.2114], ["H", "1a", 0.2478, 0.1661, 0.2691], ["H", "1a", 0.2779, 0.8385, 0.4957], ["H", "1a", 0.311, 0.2584, 0.9379], ["H", "1a", 0.3206, 0.4942, 0.4675], ["H", "1a", 0.3756, 0.8207, 0.7698], ["H", "1a", 0.4537, 0.2432, 0.4266], ["H", "1a", 0.4657, 0.4397, 0.0193], ["H", "1a", 0.4821, 0.192, 0.7213], ["H", "1a", 0.4959, 0.8355, 0.5017], ["H", "1a", 0.5089, 0.7505, 0.3087], ["H", "1a", 0.8031, 0.3065, 0.5871], ["H", "1a", 0.8462, 0.0726, 0.0031], ["H", "1a", 0.8544, 0.6908, 0.8108], ["H", "1a", 0.921, 0.3457, 0.1428], ["H", "1a", 0.9509, 0.4926, 0.6637], ["H", "1a", 0.988, 0.6744, 0.3474], ["H", "1a", 0.9951, 0.0001, 0.7891], ["H", "1a", 0.9992, 0.5532, 0.9303], ["O", "1a", 0.4365, 0.7772, 0.4824], ["N", "1a", 0.5348, 0.7442, 0.2127], ["N", "1a", 0.6724, 0.6723, 0.0098], ["Cl", "1a", 0.863, 0.9316, 0.5253]]}}, "notes_on_the_results": {"notes": ["DFT reaches this structure both by itself and after a learned potential has taken the relaxation's first steps. No distortion of lower symmetry was looked for, except any that an order of spins or orbitals brings, so the crystal may be unstable against one.", "Its volume ends 7% smaller than in the measured structure from which it began. The calculation leaves out thermal and zero-point expansion.", "The strongest bonds, judged by their lengths, form separate C₂₀H₁₇N₂ and H₂O groups and single Cl atoms, and the shortest contact between those is H–O at 1.57 Å. Between atoms other than H it is O–N at 2.63 Å.", "No moments survive from a start with parallel spins.", "The band gap is direct, at a point near k = (0.5, 0.33, 0.08). The valence bands are as high at the zone-boundary point k = (0.5, 0, 0), to within 0.01 eV. The conduction bands are as low at the zone-boundary point k = (0.5, 0.5, 0.5), to within 0.01 eV. Here k is in the reciprocal axes of the conventional cell."]}, "run_times": {"relaxation_and_ground_state": ["The learned potential PET-MAD, first guess at the structure, which DFT may not use (43 atoms): 52 s on 4 vCPUs (AMD EPYC).", "r²SCAN+rVV10 single point, 2 runs (43 atoms, 24 k-points, spin-polarised): 14 to 32 s each on 16 vCPUs (Intel Xeon).", "r²SCAN+rVV10 relaxation, 3 runs (43 atoms): from 26 s (112 k-points, 2 steps) to 38 s (16 k-points, 11 steps) on 16 vCPUs, summing to 98 s.", "r²SCAN+rVV10 single point with band energies, 2 runs (43 atoms, 30 k-points): 26 s (bands at 115 k-points) and 33 s (bands at 57 k-points) on 16 vCPUs.", "Together these used 58 vCPU-minutes."]}}